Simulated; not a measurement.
{"formula": "Ge3Sb4O12", "space_group": "I-43d", "property": "large polarons", "method": {"name": "r²SCAN, by Fröhlich's model and Feynman's solution of it, from the band masses, the Born charges and the vibrations at Γ", "program": "dft", "known_error": "In our tests on six simple semiconductors and halides, the electrons' coupling lay within 20% of the value that follows from measurements in five (listed by Devreese, arXiv:cond-mat/0004497) and was half of it in CuCl (whose measured phonon we took from memory), and holes, edges of d or f bands and compounds of Pb, Bi or Po weren't tested."}, "notes": ["Spin–orbit coupling is left out. Where an edge is made of the levels of Sb, other than s levels, it can change that carrier's mass severalfold, and the other values change with the mass.", "Masses are in electron masses, at the polar phonons' energy from each band edge, and α is the Fröhlich coupling. The model leaves out short-range forces, which can trap a carrier whatever its α.", "Here k is in the reciprocal vectors of the cell that is given.", "The remaining notes are on the crystal's structure and ground state.", "The gap in r²SCAN is typically 20 to 30% too narrow, by our tests."], "structure": {"cell": {"a": 10.553}, "sites": [["Ge", "12a", 0.375, 0, 0.25], ["Sb", "16c", 0.0979, 0.0979, 0.0979], ["O", "48e", 0.0337, 0.1189, 0.6786]], "relaxed_in": "r²SCAN", "starting_structure": "a calculated one from the Materials Project"}, "values": {"electron_frohlich_coupling": 3.75, "electron_polaron_binding_meV": 231, "electron_polaron_mass_m_e": 3.9, "hole_frohlich_coupling": 4.7, "hole_polaron_binding_meV": 294, "hole_polaron_mass_m_e": 12, "mean_longitudinal_polar_phonon_meV": 58}, "ground_state": {"method": "r²SCAN", "program": "dft", "energy_above_hull_meV_per_atom": 8, "magnetic_order": "none"}, "notes_on_the_results": {"notes": ["ε∞ is 3.87 and ε₀ is 10.8, and 1/ε∞ − 1/ε₀, as a mean over directions, is 0.166. The longitudinal polar modes that screen most lie between 22 and 106 meV. One mean stands for them only roughly.", "Electrons, at a point near k = (0.73, 0.07, 0): the conductivity mass is 1.5, and α uses ⟨√m⟩² = 2.0, over 2 bands. Summed over the polar modes, α is 3.75, and with a mean phonon of 58 meV the length √(ħ/2mω) is 5.7 Å. The polaron is bound by 231 meV, and its mass is 3.9. The bands' mixing, which is left out, would make the polaron heavier. By direction and band, the masses run from about 0.73 to 4.5 or more, so one mass stands for them only roughly. So heavy a carrier, with so short a length, may really be a small polaron, which this model doesn't describe.", "Holes, at H: the conductivity mass is 3.6, and α uses ⟨√m⟩² = 3.1, over 2 bands. Summed over the polar modes, α is 4.70, and with a mean phonon of 58 meV the length √(ħ/2mω) is 4.6 Å. The polaron is bound by 294 meV, and its mass is 12. The bands' mixing, which is left out, would make the polaron heavier. So heavy a carrier, with so short a length, may really be a small polaron, which this model doesn't describe. The band is no ellipsoid, and by a rough estimate its warping could change the polaron's mass by a tenth to a fifth.", "Each band within 0.12 eV of an edge is calculated out to 0.4 Å⁻¹ from it, and interpolated smoothly between the calculated directions. The conductivity mass is from the carriers' mean squared speed in those bands, by Boltzmann's weights. Their kT is set to two fifths of the phonons' energy, so that a parabolic band's current would be carried at that energy.", "For the coupling and the range of masses, a band is taken as a parabola in each direction, which understates α and the polaron's mass where it flattens further out. Where it doesn't reach the phonons' energy, the parabola is fitted where it comes nearest to that, and is rough. In the coupling, a split-off band counts by its Boltzmann factor at 300 K, or is left out if it's over 0.04 eV away and flat in some direction. A polaron's mass is the conductivity mass times the factor that Feynman's whole solution gives for the ellipsoid that best fits its band."]}, "run_times": {"this_property": ["r²SCAN DFPT Γ-point phonons, permittivity and Born charges with their ground state (38 atoms, 3×3×3 k-mesh, further k-points of its own for the field's response): 1.9 min on 16 vCPUs (AMD EPYC).", "r²SCAN single point with band energies, 2 runs (38 atoms, 3×3×3 k-mesh): 52 s (bands at 49 k-points) and 1.9 min (bands at 197 k-points) on 16 vCPUs (AMD EPYC).", "r²SCAN single point with band energies (38 atoms, 3×3×3 k-mesh, bands at 1 k-point): 25 s on 4 vCPUs (AMD EPYC).", "Together these used 76 vCPU-minutes."]}}